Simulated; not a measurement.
{"formula": "PdPt2AuO6", "space_group": "Cmmm", "property": "altermagnetism and spin splitting", "method": {"name": "r²SCAN", "program": "dft", "known_error": "Its classing of a given order agreed with a second analysis for all 137 antiferromagnets in our tests, so it is as sure as the calculated order and structure."}, "notes": ["These values belong to the calculated collinear order, which may well not be the real one, and another order would have others.", "In the calculated order, spins are opposed in half of the Au–Au pairs at 3.13 Å. The real crystal's pattern can be another.", "The values leave out spin–orbit coupling.", "The remaining notes are on the crystal's structure and ground state.", "Without a U, r²SCAN can turn an insulating oxide or halide with moments into a metal.", "r²SCAN can give a metal moments that are too large, or that the real one lacks, and can choose the wrong order."], "caution": "The crystal's structure or ground state is in some doubt; see the notes after the results.", "values": {"is_altermagnet": false, "largest_spin_moment_within_a_sphere_μB": 0.41}, "structure": {"cell": {"a": 7.271, "b": 10.331, "c": 3.132}, "sites": [["Pd", "2a", 0, 0, 0], ["Pt", "4f", 0.25, 0.25, 0.5], ["Au", "2b", 0.5, 0, 0], ["O", "4j", 0, 0.3397, 0.5], ["O", "8p", 0.1996, 0.1322, 0]], "relaxed_in": "r²SCAN", "starting_structure": "a calculated one from the Open Quantum Materials Database"}, "ground_state": {"method": "r²SCAN", "program": "dft", "energy_above_hull_meV_per_atom": 60, "magnetic_order": "antiferromagnetic"}, "notes_on_the_results": {"notes": ["It isn't an altermagnet, since a translation takes one spin's atoms to the other's, which makes the two spins' bands the same at every k-point. None of the orders that were searched is one.", "The remaining notes are on the crystal's structure and ground state.", "In its magnetic order, a distortion shifts atoms by up to 0.01 Å, which is averaged out in the structure that is given."]}}